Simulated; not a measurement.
{"formula": "Pt2CdZn", "space_group": "P4/mmm", "property": "Raman spectrum", "method": {"name": "harmonic modes at Γ, from force constants by perturbation theory in r²SCAN", "program": "The DFT code, with our own scripts for the modes and their symmetries", "known_error": "In our tests on 8 metals, half of 23 measured Raman lines were met within 2.1%, but three were 13 to 15% off."}, "notes": ["The lines' areas aren't calculated.", "The k-points can move a metal's low modes far: in our tests a denser mesh raised one by half in one metal, and made a large imaginary one real in another.", "The values leave out spin–orbit coupling."], "caution": "Some of these results are doubtful; see the notes after them.", "values": {"lines_allowed_by_symmetry": 2, "strongest_line_cm-1": null, "strongest_line_percent_of_area": null, "strongest_line_efficiency_1e-9_per_cm_per_sr": null, "total_efficiency_1e-9_per_cm_per_sr": null, "lines": [{"frequency_cm-1": 73, "symmetry": "Eg", "kinetic_energy_and_motion": "Pt 100%"}, {"frequency_cm-1": 116, "symmetry": "A1g", "kinetic_energy_and_motion": "Pt 100%"}], "optical_modes_by_where_symmetry_allows_them": {"Raman": "A1g + Eg", "infrared": "2A2u + 2Eu"}}, "structure": {"cell": {"a": 2.924, "c": 7.272}, "sites": [["Pt", "2g", 0, 0, 0.2755], ["Cd", "1c", 0.5, 0.5, 0], ["Zn", "1d", 0.5, 0.5, 0.5]], "relaxed_in": "r²SCAN", "starting_structure": "a measured one from the Crystallography Open Database"}, "ground_state": {"method": "r²SCAN", "program": "dft", "energy_above_hull_meV_per_atom": 0, "magnetic_order": "none"}, "notes_on_the_results": {"notes": ["In r²SCAN the crystal has no gap, so any laser would be in resonance.", "A separate calculation of its harmonic spectrum, by frozen waves, found no imaginary mode at its own wavevectors."]}, "run_times": {"this_property": ["r²SCAN DFPT Γ-point phonons with their ground state (4 atoms, 3,388 k-points): 3.7 min on 16 vCPUs (Intel Xeon)."]}}